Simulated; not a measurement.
{"series": "Exchange of hydroxide, oxide or water for H₂O₂, to give Sn(IV) with 1 × peroxide, at a net charge of q", "what_changes": "the net charge q, by protons", "about": "These values are gathered from the members' own records, and the series may have further members that aren't given here. A pair of members is compared in the methods that have both. The methods disagree on it if two put it in opposite orders, each by more than any stated margin, and it's otherwise too close to tell if one is within that margin. Signs are counted likewise. A percentage is null where the mean size is within the margin. Agreement between methods doesn't show that they're right.", "quantities": [{"quantity": "log₁₀ K of exchange, with 12 outer waters", "methods_and_checks": ["Single points in def2-TZVPD and SMD water, with any CCSD(T) in a local approximation (DLPNO) and near its basis limit, on B3LYP-D4's structures and vibrations of the lowest forms that a learned potential proposed, at 25 °C. Any CCSD(T) has ωB97M-V's outer waters. All methods share their arrangements, which scatter by about 6 kJ/mol a solute, so small differences between members may be chance. We found too few measured constants of this sort to check it. As a rough guide, this is the check of our binding constants. Against 553 binding constants that were measured, or follow from measured constants, ωB97M-V's values with 12 outer waters were 2.5 powers of ten off on average (50% of their mean size), with a mean error of +1.8."], "members": [{"member": "q = 0", "note": "[Sn(OH)₄(H₂O)₂] + H₂O₂ ⇌ [Sn(HO₂)(OH)₃(H₂O)₂] + H₂O.", "ωB97M-V": -0.1, "PBE0-D3(BJ)": 0.4, "r²SCAN-D4": -0.2, "CCSD(T)": -0.1}, {"member": "q = −2", "note": "[Sn(OH)₆]²⁻ + H₂O₂ ⇌ [Sn(HO₂)(OH)₅]²⁻ + H₂O.", "ωB97M-V": 2.5, "PBE0-D3(BJ)": 2.8, "r²SCAN-D4": 2.7, "CCSD(T)": 2.9}], "agreement": {"margin": 0.5, "all methods": {"on_each_member's_sign": {"agree": 1, "disagree": 0, "too_close_to_tell": 1}, "on_each_pair's_order": {"agree": 1, "disagree": 0}}, "PBE0-D3(BJ) against ωB97M-V": {"on_each_member's_sign": {"agree": 1, "disagree": 0, "too_close_to_tell": 1}, "on_each_pair's_order": {"agree": 1, "disagree": 0}, "mean_difference": 0.4, "mean_absolute_difference_as_percent_of_the_mean_size": 30.8, "mean_absolute_difference_in_changes_between_members_as_percent_of_their_mean_size": 7.7}, "r²SCAN-D4 against ωB97M-V": {"on_each_member's_sign": {"agree": 1, "disagree": 0, "too_close_to_tell": 1}, "on_each_pair's_order": {"agree": 1, "disagree": 0}, "mean_difference": 0.05, "mean_absolute_difference_as_percent_of_the_mean_size": 11.5, "mean_absolute_difference_in_changes_between_members_as_percent_of_their_mean_size": 11.5}, "CCSD(T) against ωB97M-V": {"on_each_member's_sign": {"agree": 1, "disagree": 0, "too_close_to_tell": 1}, "on_each_pair's_order": {"agree": 1, "disagree": 0}, "mean_difference": 0.2, "mean_absolute_difference_as_percent_of_the_mean_size": 15.4, "mean_absolute_difference_in_changes_between_members_as_percent_of_their_mean_size": 15.4}}}, {"quantity": "log₁₀ K of exchange, with no outer waters", "methods_and_checks": ["Single points in def2-TZVPD and SMD water, with any CCSD(T) in a local approximation (DLPNO) and near its basis limit, on B3LYP-D4's structures and vibrations of the lowest forms that a learned potential proposed, at 25 °C. Each species' form was chosen by ωB97M-V, allowing for outer waters, and so needn't be its lowest without them, or in another method. We found too few measured constants of this sort to check it. As a rough guide, this is the check of our binding constants. Against 553 binding constants that were measured, or follow from measured constants, ωB97M-V's values with no outer waters were 9.3 powers of ten off on average (185% of their mean size), with a mean error of +9.3."], "members": [{"member": "q = 0", "note": "[Sn(OH)₄(H₂O)₂] + H₂O₂ ⇌ [Sn(HO₂)(OH)₃(H₂O)₂] + H₂O.", "ωB97M-V": -1.3, "PBE0-D3(BJ)": -0.9, "r²SCAN-D4": -0.2, "LC-ωPBE-D3(BJ)": -1.5, "CCSD(T)": -1.3}, {"member": "q = −2", "note": "[Sn(OH)₆]²⁻ + H₂O₂ ⇌ [Sn(HO₂)(OH)₅]²⁻ + H₂O.", "ωB97M-V": 2.2, "PBE0-D3(BJ)": 2.6, "r²SCAN-D4": 3.3, "LC-ωPBE-D3(BJ)": 2.1, "CCSD(T)": 2.5}], "agreement": {"margin": 0.5, "all methods": {"on_each_member's_sign": {"agree": 1, "disagree": 0, "too_close_to_tell": 1}, "on_each_pair's_order": {"agree": 1, "disagree": 0}}, "PBE0-D3(BJ) against ωB97M-V": {"on_each_member's_sign": {"agree": 2, "disagree": 0}, "on_each_pair's_order": {"agree": 1, "disagree": 0}, "mean_difference": 0.4, "mean_absolute_difference_as_percent_of_the_mean_size": 22.9, "mean_absolute_difference_in_changes_between_members_as_percent_of_their_mean_size": 0.0}, "r²SCAN-D4 against ωB97M-V": {"on_each_member's_sign": {"agree": 1, "disagree": 0, "too_close_to_tell": 1}, "on_each_pair's_order": {"agree": 1, "disagree": 0}, "mean_difference": 1.1, "mean_absolute_difference_as_percent_of_the_mean_size": 62.9, "mean_absolute_difference_in_changes_between_members_as_percent_of_their_mean_size": 0.0}, "LC-ωPBE-D3(BJ) against ωB97M-V": {"on_each_member's_sign": {"agree": 2, "disagree": 0}, "on_each_pair's_order": {"agree": 1, "disagree": 0}, "mean_difference": -0.15, "mean_absolute_difference_as_percent_of_the_mean_size": 8.6, "mean_absolute_difference_in_changes_between_members_as_percent_of_their_mean_size": 2.9}, "CCSD(T) against ωB97M-V": {"on_each_member's_sign": {"agree": 2, "disagree": 0}, "on_each_pair's_order": {"agree": 1, "disagree": 0}, "mean_difference": 0.15, "mean_absolute_difference_as_percent_of_the_mean_size": 8.6, "mean_absolute_difference_in_changes_between_members_as_percent_of_their_mean_size": 8.6}}}, {"quantity": "the product's shortest bond from the centre to that ligand, in Å", "methods_and_checks": ["B3LYP-D4 in C-PCM water, with no outer waters. Each species' form was chosen by ωB97M-V, allowing for outer waters, and so needn't be its lowest without them, or in another method."], "members": [{"member": "q = 0", "note": "In [Sn(HO₂)(OH)₃(H₂O)₂].", "B3LYP-D4": 2.089}, {"member": "q = −2", "note": "In [Sn(HO₂)(OH)₅]²⁻.", "B3LYP-D4": 2.158}]}]}